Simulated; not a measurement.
{"film": "amorphous In–Ga–Zn oxide (In:Ga:Zn = 1:3:2)", "defect": "a proton", "series": "Protons in whole cells of amorphous In–Ga–Zn oxides, from film to film", "method": "Plane-wave PAW DFT in our DFT code, at the one k-point (¼, ¼, ¼) and at the film's own fixed lattice. r²SCAN found the structures, with the middle of a smooth cutoff at 330 eV in the searches and then at 540 eV. HSE06, DD-PBE0 and HISS are single points at those structures, at 510 eV. DD-PBE0 has 1/ε∞ = 0.294 of exact exchange, by the film's calculated ε∞, and HISS is a double range-separated hybrid. An even number of electrons was relaxed without spin, and then tested for a lower magnetic state in r²SCAN, but not in the hybrids. \"HSE06, relaxed\" has each structure converged again in HSE06. The search alone was at the k-point (½, ½, ½). A site is named by the metals about its O in the perfect film. The proton was relaxed from three starts on every O, and from more on the lower ones, with no anneal of the film. The hydride was relaxed in holes throughout the cell, and again about the lowest. A minimum or a hop wasn't kept if its atoms that move over 0.5 Å are 20 or more, and form a chain across the cell, and so join their own images. A glass can relax for good when it's disturbed. So at low or limiting minima the defect was undone and the film relaxed, and any gain of over 0.05 eV was added back there, and at each minimum that is nearer to that film than to the first. That test can miss a gain, so a low site may still owe some of its depth to one. It can also find a gain that a form hadn't taken, which puts that form too high. At −1, H was also searched throughout the cell as a hydroxyl beside two electrons that metals trap, mostly by drawing two metals together as the O between them made way. That search was at (¼, ¼, ¼), and passed over any form whose undoing left the glass itself lower. Each such form has its own correction for images. It had no hops, so how fast it arises is unknown. The table's energies are r²SCAN single points at 540 eV on the search's structures. An O's lowest minimum may also be one that the search for hops came upon, and the low sites were searched hardest. The cell's lowest were relaxed again at 540 eV. A linear fit of ours, of the hybrids' energies to interatomic distances, then picked any further minima of charge +1 that a hybrid might put under the lowest, and up to three of those were converged too. One was passed over if it lay in another relaxed film, or if its own or a neighbour's undoing showed a gain in r²SCAN, or by that fit one of over half its depth in a hybrid. No value is the fit's. A formation energy has the Fermi level at the same method's conduction edge, with the atoms at rest, counts O from ½O₂ and H from ½H₂, and has Kumagai and Oba's correction for a charge's images, as the mean over the cell's converged structures at that charge. The level is the Fermi level at which the lowest forms that were found at the two charges tie, wherever they lie in the cell. It's counted from that edge, so one in the gap is negative. Lengths, charges and harmonic wavenumbers are r²SCAN's. In, Ga and Zn count as bonded to O within 2.65, 2.35 and 2.5 Å, and to H within 2.45, 2.2 and 2.25. A bond to O is broken or made if it passes that by 0.15 Å on both sides.", "film's_making": "The film is modelled by 8 cubic, periodic and stoichiometric cells of 168 atoms, with no surface and no hydrogen of their own. A learned potential cooled each from a melt, at 10 K/ps from 1,900 to 700 K, at no pressure. r²SCAN relaxed the cells to zero pressure, though a cube keeps a shear stress of about 1 GPa, and aged them: it put a vacancy (neutral, and +2) or a proton at each O, or a hydride beside each metal atom, relaxed, undid that and relaxed again, and kept any form that was over 0.04 eV lower with no O–O or metal–metal bond. A wider search can still find lower ones. A sputtered or ALD film isn't made so, and its structure may differ.", "known_errors": "In six cells of different compositions, r²SCAN's search for the proton went on with more starts at every O and about 70% more hops, which lowered the lowest site in one, by 0.06 eV. An anneal by a learned potential, of 32 ps at up to 900 K, then led to a deeper site in two, by 0.12 and 0.18 eV (9 and 15% of the long-range barrier), or in all six, by up to 0.5, if changes that span the cell count. None of those cells was of lowered density. Some of a site's depth in a hybrid may be a gain of the film's that r²SCAN lacks. The remaining tests were of defects at single sites in such films. Forms in five compositions were relaxed again in cells eight times as large, in r²SCAN at the lower cutoff and with no new search. Some bare vacancies then gave their electrons to the band, and fell by 0.4 to 1.5 eV (30% of r²SCAN's gap or more), so the small cell can hold forms that a film wouldn't. They were all three neutral ones whose filled level lay within 0.3 eV of the conduction edge, three of 13 from there to 0.7, and seven of nine at +1 within 0.6, but none of 13 deeper forms. With electrons kept at the defect, 39 levels moved by 0.05 eV (root mean square; 4% of that gap), and 81 formation energies by 0.06, but 20 others, in which more than five atoms move over 0.5 Å, by 0.18 (15%). At the same structures, 16 r²SCAN levels differed in VASP by 0.04 eV, and 40 formation energies by 0.07 (root mean squares; 3 and 5% of the gap). From each method's conduction edge, 29 levels lay on average 0.57 eV higher in r²SCAN than in the RPA with G₀W₀'s edge, and 0.40 higher in HSE06 (19 and 14% of G₀W₀'s gap). DD-PBE0's and HISS's differed from the RPA's by 2 and 5% of it (root mean squares), though their gaps are 17% wider. Those tests were made before the hydroxyl was searched at −1. With about twice the starts its energy stayed within 0.05 eV at 17 of 24 sites, fell at six, by up to 0.3 eV (about 25% of r²SCAN's gap), and rose at one, by 0.4. A site then also starts from the whole cell's other minima, which lowered about one in eight, by a median of 0.3 eV and up to 1.2. Others may be missed by as much. In cells eight times as large, 20 forms with two electrons trapped beside one H were relaxed again too. Five of the nine whose filled level lay over r²SCAN's conduction edge or within 0.3 eV of it gave them to the band, but none of 11 deeper ones. With their electrons kept, their levels moved by 0.05 eV (root mean square; 3% of r²SCAN's gap). With the hydroxyl, 13 r²SCAN levels differed in VASP by 0.02 eV (2% of the gap), and 11 lay on average 0.57 eV over the RPA's, HSE06's 0.36 over, DD-PBE0's 0.04 under and HISS's 0.06 over (19, 12, 1 and 2% of G₀W₀'s gap). The correction for images puts its whole charge at the H, which by a model of two point charges lowers its level by about 0.02 eV.", "lab_check": "We found no measured thermodynamic level or formation energy of this defect in an amorphous film, so those and their trends with composition are unchecked. r²SCAN and HSE06 make H a shallow donor in crystalline ZnO, In₂O₃ and β-Ga₂O₃, as H or muonium is observed to be, while DD-PBE0 and HISS put its (+1/−1) level 0.3 eV under β-Ga₂O₃'s conduction edge. In dense amorphous InGaZnO₄ each method makes the lowest H⁺ stabler than the lowest H⁻ up to the conduction edge, in all eight cells, and in HSE06 no neutral atom was stable at any of 58 sites, as measured carriers and muons imply. A hydroxyl beside two trapped electrons, which was searched after that check, is stabler than the cell's lowest H⁺ at the edge in one of them in DD-PBE0 and HISS, and in none in r²SCAN or HSE06. With no bar set, H⁻'s filled level there (at the 50 or so sites where it stood out from the valence band) was on average 27% shallower in HSE06 than a measured state that grows with H but may be OH's, and 3 to 6% deeper in HISS and DD-PBE0. Five of hydrogen's harmonic wavenumbers in crystalline ZnO and In₂O₃ were 5.3% from measured ones in r²SCAN (root mean square, with the stretches' anharmonicity taken out), which just misses our bar of 5%. HSE06's gap of amorphous InGaZnO₄ is 21% under measured ones, and DD-PBE0's and HISS's are 8 to 9% over.", "cell": {"name": "cell 6", "atoms": "In12 Ga36 Zn24 O96", "side_Å": 12.77, "film's_density_g/cm³": 5.48, "defects_per_cm³": "5e+20"}, "table_in_r²SCAN": {"columns": "the O and its metals; and at its lowest minimum, H's distances to that O and to the next in Å, the furthest move of an atom of the film in Å, and the energy. Energies are in eV, over the table's lowest.", "rows": ["72 InGa2 0.986 2.01 0.3 0.58", "73 In2GaZn 0.986 1.95 0.8 0.40", "74 InGaZn2 1.051 1.45 0.5 1.30", "75 InGa2Zn 1.016 1.57 0.8 0.94", "76 Ga3Zn 0.996 1.58 1.1 0.30", "77 InGaZn 0.986 1.77 1.3 0.67", "78 Ga2Zn 1.010 1.66 0.7 0.44", "79 InGa2 0.985 1.97 0.5 0.86", "80 In2Ga2 1.005 1.65 0.3 1.68", "81 GaZn2 0.972 1.86 0.7 1.07", "83 Ga2Zn2 0.981 2.00 0.6 1.74", "84 Ga2Zn2 0.983 2.07 0.9 0.71", "85 In2Zn 0.967 2.29 0.6 0.62", "86 In2Zn2 0.986 1.94 0.8 1.13", "87 Ga2Zn2 1.003 1.67 1.0 0.50", "88 InGaZn 1.024 1.53 1.0 0.66", "89 Ga2Zn 1.009 1.67 0.7 0.90", "90 InGaZn 0.983 1.88 0.5 0.45", "91 In3Zn 0.997 1.72 0.4 1.12", "92 InGaZn 0.979 1.80 0.8 0.44", "93 In2Ga2 0.979 2.25 0.6 1.36", "94 InGaZn2 0.988 1.82 0.9 1.20", "95 InGa2 1.060 1.47 0.5 0.97", "96 InGa2 1.043 1.48 0.8 0.38", "97 Ga2Zn 0.984 2.17 0.2 0.60", "98 In2GaZn 1.023 1.50 0.5 1.21", "99 InGaZn 0.975 2.16 0.7 0.19", "100 InZn2 0.986 1.93 0.4 0.24", "101 Ga3 0.987 1.98 0.4 1.25", "102 InGa2 0.984 1.85 0.9 0.74", "103 In2Zn 1.013 1.71 0.6 0.54", "104 Ga2Zn2 1.047 1.45 0.5 1.11", "105 Ga2Zn 0.981 2.05 0.3 1.38", "106 Ga2Zn 1.035 1.65 0.4 0.91", "107 InGaZn2 0.990 1.76 0.5 1.11", "108 Ga2Zn 0.992 1.79 0.4 1.22", "109 In3Zn 0.968 2.35 0.8 0.33", "110 InGaZn 0.982 1.96 0.2 0.35", "111 Ga2Zn 0.977 1.90 0.5 0.59", "112 GaZn3 1.003 1.62 0.9 0.46", "113 InGa2Zn 0.983 1.92 0.8 1.06", "114 Ga3 1.005 1.68 0.6 0.74", "115 InGa2 1.029 1.51 0.6 0.81", "116 InGaZn2 0.974 1.87 0.8 0.84", "117 InGaZn2 0.991 1.79 0.8 0.66", "118 Ga2Zn 0.980 1.98 0.3 0.93", "119 Ga2Zn 0.995 1.64 0.9 0.40", "120 InGaZn2 0.993 1.76 0.8 0.33", "121 Ga2Zn 0.975 2.05 0.3 0.52", "122 Ga2Zn2 1.049 1.39 0.7 1.21", "123 InGa2 0.974 2.50 0.4 0.76", "124 Ga2Zn 0.976 2.26 0.3 0.91", "125 Ga2Zn2 0.980 2.42 0.8 1.41", "126 Ga3 1.065 1.45 0.8 0.80", "127 InGaZn2 0.974 2.25 0.6 0.90", "128 Ga2Zn 1.034 1.49 0.3 0.36", "129 InGaZn2 0.975 2.51 1.1 0.71", "130 Ga2Zn 0.980 2.27 0.5 1.43", "131 In2Zn2 0.979 2.03 0.9 0.47", "132 InGaZn2 0.982 1.99 0.6 0.84", "133 Ga3 0.981 1.92 0.2 0.75", "134 Ga2Zn 1.006 1.71 0.3 0.84", "135 Ga2Zn 0.973 2.56 0.6 0.80", "136 InGa2Zn 0.970 2.20 0.5 0.67", "137 InGaZn 0.974 2.48 0.7 0.81", "138 InGaZn 0.990 1.82 0.4 0.43", "139 In2Ga 0.981 2.13 0.4 0.37", "140 Ga3 0.991 1.64 0.9 0.45", "141 GaZn3 1.013 1.57 0.3 0.33", "142 Ga2Zn 0.982 2.38 0.3 1.73", "143 Ga2Zn 0.976 2.41 0.4 1.27", "144 Ga2Zn 1.007 1.55 0.2 0.00", "145 GaZn2 0.983 1.83 0.6 0.56", "146 InGaZn 0.970 2.56 0.2 0.56", "147 Ga3 0.982 2.03 0.4 1.57", "148 In2Ga2 0.979 2.13 0.6 0.77", "149 InGa2 0.991 1.87 0.4 0.63", "150 Ga3 0.992 1.75 0.9 0.42", "151 InGa2 0.982 2.23 0.3 0.98", "152 InGaZn2 0.973 2.29 0.8 1.23", "153 InGa2 1.007 1.73 0.8 1.12", "154 Ga2Zn2 0.984 1.90 1.1 1.09", "155 InGaZn 0.976 2.53 0.5 0.87", "156 GaZn2 0.970 2.47 0.7 0.59", "157 Ga2Zn 0.975 2.23 0.7 0.30", "158 Ga2Zn 0.970 2.53 0.5 0.90", "159 Ga3 0.985 1.80 0.8 1.13", "160 InGa2 0.993 1.90 0.4 0.78", "161 GaZn3 0.976 1.78 0.2 0.70", "162 In2Ga 0.993 1.69 0.9 0.55", "163 GaZn2 0.992 1.78 0.3 0.30", "164 InGaZn2 0.978 2.07 0.7 0.61", "165 InGaZn2 0.978 1.76 0.8 0.68", "166 Ga2Zn 0.980 2.08 0.2 1.22", "167 GaZn3 0.976 2.07 1.0 0.54"], "mean_eV": 0.79, "standard_deviation_eV": 0.37, "mean_by_metals_eV": {"GaZn3": "0.51 at 4 sites", "InGaZn": "0.54 at 10 sites", "GaZn2": "0.63 at 4 sites", "InGa2": "0.78 at 11 sites", "Ga2Zn": "0.84 at 21 sites", "InGaZn2": "0.87 at 12 sites", "Ga3": "0.89 at 8 sites", "InGa2Zn": "0.89 at 3 sites", "Ga2Zn2": "1.11 at 7 sites", "In2Ga2": "1.27 at 3 sites"}}, "O_on_which_no_minimum_was_kept": {"InGa3": 1}, "cell's_gap_eV": {"r²SCAN": 1.71, "HSE06": 2.84, "DD-PBE0": 3.98, "HISS": 3.83, "HSE06, relaxed": 2.96}, "lowest_at_charge_+1": [{"site": "O 144 (Ga2Zn)", "its_metals_in_the_perfect_film_(and_how_many_O_each_has)": "Ga at 1.84 Å (5 O), Ga at 1.86 Å (5 O), Zn at 1.97 Å (5 O)", "hydrogen_is": "a hydroxyl", "hydrogen": [{"nearest_O_Å": 1.006, "next_O_Å": 1.55, "between_those_O_Å": 2.55, "nearest_O's_metals": "Ga at 1.93 Å (5 O), Ga at 1.94 Å (6 O), Zn at 2.15 Å (6 O)", "Bader_charge_e": 0.62}], "H's_wavenumbers_cm⁻¹": [2864, 1336, 1086], "film's_change": {"furthest_move": "O by 0.20 Å"}, "atoms_within_3.5_Å_xyz": "H 0.00 0.00 0.00; O 0.19 0.00 -0.99; O -0.41 0.23 1.48; Ga 2.12 -0.05 -0.94; Ga -2.17 -0.07 0.93; Ga -0.91 -1.39 -1.79; O 2.10 1.46 0.23; O -2.40 -0.16 -0.91; Zn -1.04 1.54 -1.86; O -0.85 -2.49 -0.22; In 0.56 2.25 1.35; O 2.06 -1.87 -0.31; O -0.39 2.86 -0.48; Ga 0.77 -2.91 0.56; In 0.13 -0.90 3.23", "formation_energy_eV": {"r²SCAN": -0.76, "HSE06": -0.51, "DD-PBE0": -0.04, "HISS": -0.13, "HSE06, relaxed": -0.46}}, {"site": "O 99 (InGaZn)", "its_metals_in_the_perfect_film_(and_how_many_O_each_has)": "Ga at 1.83 Å (4 O), Zn at 2.03 Å (5 O), In at 2.14 Å (5 O)", "hydrogen_is": "a hydroxyl", "hydrogen": [{"nearest_O_Å": 0.975, "next_O_Å": 2.16, "between_those_O_Å": 3.08, "nearest_O's_metals": "Ga at 1.87 Å (4 O), In at 2.20 Å (5 O)", "Bader_charge_e": 0.61}], "H's_wavenumbers_cm⁻¹": [3568, 1022, 714], "film's_change": {"furthest_move": "O by 0.71 Å", "move_over_0.5_Å": "1 O", "bonds_broken": "2 Zn–O"}, "atoms_within_3.5_Å_xyz": "H 0.00 0.00 0.00; O 0.51 -0.68 -0.47; O -0.71 1.98 0.48; O -0.21 -1.05 2.12; Ga 1.41 -0.09 -1.99; In 1.30 -2.00 1.11; Ga -0.79 2.18 -1.34; O 0.87 1.67 -2.02; O -2.03 0.84 -1.84; Zn 1.18 2.39 1.11; O -2.71 -0.01 1.11; Ga -1.98 -1.39 2.05; Ga -3.22 0.14 -0.65; O 2.75 1.26 1.61", "formation_energy_eV": {"r²SCAN": -0.57, "HSE06": -0.34, "DD-PBE0": 0.12, "HISS": -0.02, "HSE06, relaxed": -0.29}}], "lowest_H⁻_at_charge_−1,_from_158_starts": [{"hydrogen_is": "H on metal", "hydrogen": [{"nearest_O_Å": 2.607, "its_metals": "Zn at 1.66 Å (4 O), In at 1.97 Å (5 O)", "Bader_charge_e": -0.47}], "H's_wavenumbers_cm⁻¹": [1571, 806, 788], "film's_change": {"furthest_move": "Zn by 1.04 Å", "move_over_0.5_Å": "1 Zn, 2 O and 1 Ga", "bonds_broken": "1 Zn–O", "bonds_made": "2 Ga–O and 2 Zn–O"}, "atoms_within_3.5_Å_xyz": "H 0.00 0.00 0.00; Zn 0.90 -0.48 1.31; In -1.70 -0.38 -0.92; Ga -1.14 1.63 1.65; O -2.40 0.60 0.82; O 1.24 -2.36 -0.15; O -0.42 2.69 0.23; O 2.60 0.41 0.83; O -0.01 0.63 2.71; O -0.82 1.04 -2.50; O -0.47 -1.56 -2.32; O -1.76 -2.39 -0.21; Ga -0.18 2.57 -1.63; O 2.05 0.06 -2.38; In 2.82 -1.13 -0.84; Ga -0.21 -2.95 -1.13; Ga 0.46 -0.31 -3.26; In 2.30 2.58 0.46", "formation_energy_eV": {"r²SCAN": 0.52, "HSE06": 0.42, "DD-PBE0": -0.02, "HISS": 0.21, "HSE06, relaxed": 0.39}}, {"hydrogen_is": "H on metal", "hydrogen": [{"nearest_O_Å": 2.616, "its_metals": "Zn at 1.63 Å (4 O), In at 1.98 Å (5 O)", "Bader_charge_e": -0.46}], "H's_wavenumbers_cm⁻¹": [1659, 775, 750], "film's_change": {"furthest_move": "Zn by 1.02 Å", "move_over_0.5_Å": "1 Zn, 2 O and 2 Ga", "bonds_broken": "1 Ga–O and 1 Zn–O", "bonds_made": "3 Ga–O and 2 Zn–O"}, "atoms_within_3.5_Å_xyz": "H 0.00 0.00 0.00; Zn 0.86 -0.47 1.30; In -1.68 -0.35 -0.99; Ga -1.19 1.62 1.65; O -2.42 0.57 0.81; O 1.19 -2.42 -0.18; O 2.57 0.40 0.83; O -0.42 2.70 0.27; O -0.04 0.63 2.72; O -1.05 1.13 -2.38; O -0.43 -1.55 -2.38; O -1.79 -2.37 -0.26; Ga -0.27 2.58 -1.62; In 2.81 -1.20 -0.77; O 2.12 -0.04 -2.37; Ga -0.26 -2.95 -1.19; In 2.21 2.57 0.45; O 1.52 2.73 -1.50; O 1.33 -1.93 2.56", "formation_energy_eV": {"r²SCAN": 0.53, "HSE06": 0.41, "DD-PBE0": -0.05, "HISS": 0.18, "HSE06, relaxed": 0.37}}], "level_(+1/−1)_with_H⁻_alone_at_−1,_from_the_conduction_edge_eV": {"r²SCAN": 0.64, "HSE06": 0.46, "DD-PBE0": 0.0, "HISS": 0.15, "HSE06, relaxed": 0.42}, "methods_agree_on_its_sign": false, "lowest_hydroxyls_beside_two_trapped_electrons_at_charge_−1,_from_397_starts": [{"hydrogen_is": "a hydroxyl", "hydrogen": [{"nearest_O_Å": 0.97, "next_O_Å": 1.96, "between_those_O_Å": 2.76, "nearest_O's_metals": "Zn at 2.05 Å (4 O), Zn at 2.15 Å (4 O), In at 2.30 Å (5 O)", "Bader_charge_e": 0.6}], "trapped_electrons": {"of_the_highest_filled_level": "In with 3 O has 23% (and gains 0.62 e), In with 5 O has 17% (and gains 0.48 e)", "closest_of_those_metals": "In–In at 2.90 Å, against 3.61 in the perfect film"}, "H's_wavenumbers_cm⁻¹": [3633, 914, 555], "film's_change": {"furthest_move": "O by 1.61 Å", "move_over_0.5_Å": "1 O, 2 Zn and 1 In", "bonds_broken": "1 In–O and 3 Zn–O", "bonds_made": "2 Zn–O"}, "atoms_within_3.5_Å_xyz": "H 0.00 0.00 0.00; O -0.94 0.22 -0.13; O 1.68 0.93 0.41; O 1.07 -1.87 0.27; Zn -0.97 1.46 -1.89; Zn -2.13 -1.06 -1.20; Ga 2.43 -0.69 0.87; In -2.17 0.30 1.81; Ga 1.89 1.74 -1.25; O 0.79 1.09 -2.58; Ga -0.10 -2.61 1.46; O -1.78 -1.81 1.78; O -0.76 -2.24 -2.01; Ga 1.00 -2.53 -1.52; Zn 1.30 2.29 1.87; O -0.48 3.02 1.62; O -2.54 0.46 -2.34", "formation_energy_eV": {"r²SCAN": 0.35, "HSE06": 0.1, "DD-PBE0": -0.35, "HISS": -0.19, "HSE06, relaxed": 0.07}, "notes": ["It came from the search at a single site, whose runs are in that one's record."]}, {"hydrogen_is": "a hydroxyl", "hydrogen": [{"nearest_O_Å": 1.006, "next_O_Å": 1.61, "between_those_O_Å": 2.56, "nearest_O's_metals": "Ga at 1.96 Å (5 O), In at 2.13 Å (5 O)", "Bader_charge_e": 0.62}], "trapped_electrons": {"of_the_highest_filled_level": "Ga with 3 O has 21% (and gains 0.65 e), In with 3 O has 16% (and gains 0.52 e)", "closest_of_those_metals": "Ga–In at 2.57 Å, against 3.44 in the perfect film"}, "H's_wavenumbers_cm⁻¹": [2933, 1113, 996], "film's_change": {"furthest_move": "O by 1.68 Å", "move_over_0.5_Å": "2 O and 1 In", "bonds_broken": "1 In–O, 1 Ga–O and 1 Zn–O", "bonds_made": "1 Ga–O"}, "atoms_within_3.5_Å_xyz": "H 0.00 0.00 0.00; O -0.39 0.20 0.90; O 0.07 0.04 -1.61; Ga -2.21 0.36 0.19; Ga 1.94 0.05 -1.53; O 1.92 1.56 -0.37; In 0.18 2.70 0.21; O -1.71 2.05 -0.62; Ga -0.98 -1.37 -2.23; In 0.16 -0.80 2.70; O 1.98 -1.80 -0.88; O -0.86 -2.61 -0.82; Ga 0.75 -2.86 0.03; O -2.52 -0.36 -1.52; Zn -1.04 1.61 -2.42; O 1.15 -2.45 1.80; O -2.88 -1.08 1.31", "formation_energy_eV": {"r²SCAN": 0.41, "HSE06": 0.15, "DD-PBE0": -0.31, "HISS": -0.16, "HSE06, relaxed": 0.13}, "notes": ["The film doesn't go back once this form is undone, but in r²SCAN stays 0.80 eV over where it began, which could hide a gain of its own."]}, {"hydrogen_is": "a hydroxyl", "hydrogen": [{"nearest_O_Å": 0.971, "next_O_Å": 2.34, "between_those_O_Å": 3.06, "nearest_O's_metals": "Zn at 2.06 Å (4 O), Ga at 2.07 Å (6 O), In at 2.50 Å (4 O)", "Bader_charge_e": 0.56}], "trapped_electrons": {"of_the_highest_filled_level": "In with 4 O has 25% (and gains 0.83 e), In with 4 O has 11% (and gains 0.31 e)", "closest_of_those_metals": "In–In at 2.87 Å, against 3.61 in the perfect film"}, "H's_wavenumbers_cm⁻¹": [3658, 924, 712], "film's_change": {"furthest_move": "O by 2.05 Å", "move_over_0.5_Å": "2 O and 1 Zn", "bonds_broken": "1 In–O and 2 Zn–O", "bonds_made": "1 Ga–O and 2 Zn–O"}, "atoms_within_3.5_Å_xyz": "H 0.00 0.00 0.00; O -0.76 0.27 0.54; O 1.48 -1.79 0.22; Ga -1.77 -1.54 0.52; Zn -1.13 2.23 0.08; O 1.92 0.78 1.49; In 0.56 -0.48 2.53; O -1.13 -2.07 -1.27; O 1.33 -0.15 -2.46; Zn 2.79 -0.41 0.19; Zn 1.68 2.29 0.07; O 0.36 2.50 -1.37; O -0.57 -2.15 1.88; Ga 0.13 1.22 -2.73; In 1.01 -2.33 -1.74; O -1.47 0.34 -2.97", "formation_energy_eV": {"r²SCAN": 0.65, "HSE06": 0.44, "DD-PBE0": -0.01, "HISS": 0.23, "HSE06, relaxed": 0.42}}, {"hydrogen_is": "a hydroxyl", "hydrogen": [{"nearest_O_Å": 0.978, "next_O_Å": 1.82, "between_those_O_Å": 2.79, "nearest_O's_metals": "Ga at 2.01 Å (4 O), Zn at 2.01 Å (5 O), Zn at 2.25 Å (6 O)", "Bader_charge_e": 0.59}], "trapped_electrons": {"of_the_highest_filled_level": "In with 4 O has 29% (and gains 0.83 e), Ga with 4 O has 13% (and gains 0.32 e)", "closest_of_those_metals": "In–Ga at 2.83 Å, against 3.43 in the perfect film"}, "H's_wavenumbers_cm⁻¹": [3472, 1044, 860], "film's_change": {"furthest_move": "O by 1.83 Å", "move_over_0.5_Å": "1 O", "bonds_broken": "2 In–O", "bonds_made": "2 Zn–O"}, "atoms_within_3.5_Å_xyz": "H 0.00 0.00 0.00; O 0.17 -0.67 -0.70; O -0.48 1.01 1.44; O 1.28 1.85 -0.79; Zn -1.63 -0.73 -1.61; Ga 1.69 0.17 -1.71; Zn -0.19 -2.29 0.82; Ga 0.00 2.50 0.38; O -1.69 1.27 -1.58; O 1.33 -1.50 1.91; Ga -2.14 0.53 2.10; In 1.02 0.29 2.86; O -1.82 -2.46 -0.28; O 2.95 -0.65 -0.58; O -1.99 -1.36 2.19", "formation_energy_eV": {"r²SCAN": 0.69, "HSE06": 0.45, "DD-PBE0": 0.0, "HISS": 0.23, "HSE06, relaxed": 0.42}}], "that_level_with_the_lower_of_H⁻_and_a_hydroxyl_beside_two_trapped_electrons_eV": {"r²SCAN": 0.56, "HSE06": 0.31, "DD-PBE0": -0.15, "HISS": -0.03, "HSE06, relaxed": 0.27}, "methods_agree_on_that_one's_sign": false, "notes": ["The defect was undone at 60 minima of charge +1, and the film gained under 0.05 eV at each."], "run_times": ["rough r²SCAN relaxations of a search, in our DFT code, 180 runs (168 to 169 atoms): 168 to 2,776 s each on 4 vCPUs (AMD EPYC, Intel Xeon).", "r²SCAN single points at the search's sites, with the search for lower states, in our DFT code, 4 runs (169 atoms): 78 to 90 s each on one H200.", "r²SCAN relaxation and single point, in our DFT code, 6 runs (169 atoms): 13 to 21 s each on one H200.", "single points in HSE06, DD-PBE0, HISS, with the search for lower states, in our DFT code, 18 runs (168 to 169 atoms): 37 to 64 s each on one H200.", "HSE06 relaxation and single point, in our DFT code, 7 runs (168 to 169 atoms): 19 to 32 s each on one H200.", "r²SCAN relaxation and single point, in our DFT code, 6 runs (168 to 169 atoms): 151 to 459 s each on 8 vCPUs (AMD EPYC, Intel Xeon).", "rough r²SCAN relaxations of a search, in our DFT code (168 atoms): 54 s on 8 vCPUs (AMD EPYC).", "single points in r²SCAN, HSE06, DD-PBE0, HISS, with the search for lower states, in our DFT code (168 atoms): 119 s on one H200.", "single points in HSE06, with the search for lower states, in our DFT code (168 atoms): 43 s on one H200.", "the whole cell's rough r²SCAN force constants, by finite differences, in our DFT code, 15 runs (169 atoms): 119 to 204 s each on one H200.", "r²SCAN saddle search and single point, in our DFT code, 11 runs (169 atoms): 13 to 29 s each on one H200.", "HSE06 saddle search and single point, in our DFT code, 11 runs (169 atoms): 27 to 51 s each on one H200.", "the molecule H₂ in each method, in our DFT code (2 atoms): 68 s on one H200.", "r²SCAN force constants by finite differences, in our DFT code, 6 runs (169 atoms): 11 to 19 s each on one H200.", "single points in HSE06, DD-PBE0, HISS, with the search for lower states, in our DFT code, 3 runs (169 atoms): 39 to 53 s each on one H100.", "HSE06 relaxation and single point, in our DFT code, 3 runs (169 atoms): 23 to 29 s each on one H100.", "r²SCAN force constants by finite differences, in our DFT code, 3 runs (169 atoms): 309 to 695 s each on 8 vCPUs (AMD EPYC, Intel Xeon)."]}